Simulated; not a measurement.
{"formula": "Cu3TaTe4", "space_group": "P-43m", "property": "lattice thermal conductivity", "of": {"temperature_K": 300}, "method": {"name": "the phonons' Boltzmann equation with three-phonon, four-phonon and isotope scattering, and wave-like tunnelling between branches, on forces from r²SCAN+rVV10", "program": "The DFT code, phono3py 4.13 and FourPhonon 1.3, with our own scripts for the force constants", "known_error": "In our test of r²SCAN near 300 K on 44 crystals that are bonded in three dimensions, it lay typically 13% above single crystals' measured values and 50% above polycrystals', and one in ten was off by a factor of 2."}, "notes": ["The crystal is taken as perfectly ordered, and any mixing of its elements on one kind of site, as in a solid solution, would usually lower the conductivity, and greatly if their masses differ widely.", "The conductivity is a mean over directions, for the perfect lattice as it is at 0 K, whether or not that survives to this temperature.", "The force constants were fitted to the forces in 78 randomly displaced supercells, with Born charges found by perturbation theory with r²SCAN.", "The strongest bonds set the cubic forces' share, which says little of a loosely held atom.", "The carriers' medians are weighted by the heat that each mode carries, and that of the free path needn't be the product of the other two. These medians follow whichever modes still carry the heat, so more scattering can raise them.", "Branches are counted from the lowest at each wavevector.", "The phonons' mesh has 1,331 wavevectors, and a listed mode's share of the heat is that of all its equivalent wavevectors together. The modes nearest Γ also stand for the longer waves that the mesh misses, so their shares, and those of the lowest frequencies, depend on the mesh.", "Tunnelling between branches is in the conductivity, and is left out of the shares of the heat and of the medians.", "The grains' walls are taken to scatter every phonon.", "Wavevectors q are in the reciprocal axes of the conventional cell.", "The values leave out spin–orbit coupling.", "The remaining notes are on the crystal's structure and ground state.", "r²SCAN+rVV10 puts Cu's and Ag's filled d levels too high, so such a compound's gap is typically 0.6 to 1.1 eV too narrow, and can close."], "values": {"conductivity_W_per_m_K": 5.0, "isotopically_pure_conductivity_W_per_m_K": 5.1, "conductivity_in_100_nm_grains_W_per_m_K": 2.6, "frequency_below_which_heat_is_carried_in_100_nm_grains_cm-1": {"50%": 40, "90%": 87}, "percent_of_heat_by_the_lowest_three_branches_in_100_nm_grains": 79, "lattice_thermal_diffusivity_mm2_per_s": 3.2, "isochoric_heat_capacity_MJ_per_m3_K": 1.55, "heat_carriers": {"median_free_path_nm": 83, "median_speed_km_per_s": 1.6, "median_lifetime_ps": 48, "percent_of_heat_capacity_that_carries_half_the_heat": 1.2}, "frequency_below_which_heat_is_carried_cm-1": {"50%": 34, "90%": 60}, "percent_of_heat_by_frequency_cm-1": {"0 to 10": 9, "10 to 20": 15, "20 to 30": 21, "30 to 40": 21, "40 to 50": 18, "50 to 60": 6, "60 to 70": 2, "70 to 80": 1, "80 to 90": 2, "over 90": 5}, "percent_of_heat_by_branch": {"1": 26, "2": 33, "3": 29, "4": 3, "5": 1, "6": 1, "7 to 24": 7}, "modes_that_carry_the_most_heat": [{"branch": 3, "at": "q = (1/11, 0, 0)", "equivalent_wavevectors": 6, "frequency_cm-1": 16, "speed_km_per_s": 3.0, "lifetime_ps": 160, "percent_of_heat": 4.8}, {"branch": 3, "at": "q = (1/11, 1/11, 0)", "equivalent_wavevectors": 12, "frequency_cm-1": 22, "speed_km_per_s": 2.9, "lifetime_ps": 90, "percent_of_heat": 4.5}, {"branch": 2, "at": "q = (1/11, 0, 0)", "equivalent_wavevectors": 6, "frequency_cm-1": 10, "speed_km_per_s": 1.8, "lifetime_ps": 370, "percent_of_heat": 4.3}, {"branch": 1, "at": "q = (1/11, 0, 0)", "equivalent_wavevectors": 6, "frequency_cm-1": 10, "speed_km_per_s": 1.8, "lifetime_ps": 370, "percent_of_heat": 4.3}, {"branch": 2, "at": "q = (1/11, 1/11, 0)", "equivalent_wavevectors": 12, "frequency_cm-1": 14, "speed_km_per_s": 1.9, "lifetime_ps": 180, "percent_of_heat": 3.7}, {"branch": 1, "at": "q = (1/11, 1/11, 0)", "equivalent_wavevectors": 12, "frequency_cm-1": 13, "speed_km_per_s": 1.8, "lifetime_ps": 180, "percent_of_heat": 3.2}, {"branch": 3, "at": "q = (2/11, 1/11, 1/11)", "equivalent_wavevectors": 24, "frequency_cm-1": 37, "speed_km_per_s": 2.6, "lifetime_ps": 55, "percent_of_heat": 3.2}, {"branch": 3, "at": "q = (2/11, 1/11, 0)", "equivalent_wavevectors": 24, "frequency_cm-1": 34, "speed_km_per_s": 2.6, "lifetime_ps": 48, "percent_of_heat": 3.0}], "heat_capacity_weighted_anharmonic_linewidth_percent_of_frequency": 1.1, "cubic_forces_at_classical_thermal_displacements_percent_of_harmonic": 19, "four_phonon_percent_of_heat_carrying_phonons_scattering": 8, "tunnelling_percent_of_conductivity": 1}, "structure": {"cell": {"a": 5.903}, "sites": [["Cu", "3c", 0, 0.5, 0.5], ["Ta", "1b", 0.5, 0.5, 0.5], ["Te", "4e", 0.2409, 0.2409, 0.2409]], "relaxed_in": "r²SCAN+rVV10", "starting_structure": "a calculated one from the Materials Project"}, "ground_state": {"method": "r²SCAN+rVV10", "program": "dft", "energy_above_hull_meV_per_atom": 0, "magnetic_order": "none"}, "notes_on_the_results": {"notes": ["The conductivity would be 10% higher without four-phonon scattering, and 1% lower in the relaxation-time approximation.", "Our own correction for the longest sound waves, which phono3py's mesh samples poorly, gives 11% of the conductivity.", "By the fitted force constants, the lowest optical mode at Γ is 64 cm⁻¹, with 63% of its kinetic energy on Te and 37% on Cu; and the lowest mode of the waves that double the cell, at X, is 37 cm⁻¹, moving the atoms mostly across the wavevector, with 57% of its kinetic energy on Te, 22% on Cu and 21% on Ta. Under 40 cm⁻¹ the fit can be off by tens of cm⁻¹, and can hide a weak instability.", "A separate calculation of its harmonic spectrum, by frozen waves, found no imaginary mode at its own wavevectors."]}, "run_times": {"this_property": ["Drawing of randomly displaced supercells: 1 s on 4 vCPUs (AMD EPYC).", "r²SCAN+rVV10 single point, 56 runs: from 9 s (32 atoms, 12 k-points) to 39 s (40 atoms, 16 k-points) on 16 vCPUs, summing to 15 min.", "r²SCAN+rVV10 single point, 26 runs: from 15 s (24 atoms, 2×2×2 k-mesh) to 31 s (24 atoms, 12 k-points) on 4 vCPUs (AMD EPYC), summing to 11 min.", "r²SCAN DFPT permittivity and Born charges with their ground state (8 atoms, 5×5×5 k-mesh, further k-points of its own for the field's response): 28 s on 4 vCPUs (AMD EPYC).", "phono3py and FourPhonon, phonon Boltzmann transport with three-phonon scattering and randomly sampled four-phonon processes, after a fit of force constants to given forces (8 atoms, 1,331 three-phonon q-points): 61 s on 16 vCPUs (AMD EPYC).", "Together these used 5.0 vCPU-hours."]}}